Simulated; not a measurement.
{"formula": "Al2SbAs", "space_group": "P-4m2", "property": "surface energy and band edges", "of": {"face": "(0 0 1)", "terminations": ["half a plane of Al, with As at 1.37 Å beneath it as cut", "half a plane of Al, with Sb at 1.59 Å beneath it as cut"]}, "method": {"name": "r²SCAN+rVV10 on a slab, with HSE06 for the band edges that are marked so", "program": "dft", "known_error": "In our tests on ten faces, ionisation energies were on average 0.4 eV off in HSE06 and 0.8 in r²SCAN, and up to 1.1 and 1.7 too low (MgO), and seven faces' affinities 0.3 and 0.4 eV off on average, and up to 0.9 and 1.2; the surface energy is untested."}, "notes": ["The band edges are the crystal's own, and leave out the face's states in the gap, which either side may hold.", "The cut leaves half of one plane on each side, and a face that ends in a whole plane can have very different values.", "The cut breaks 5.7 Al–As (2.50 Å) and 5.7 Al–Sb (2.63 Å) bonds per nm², for the two new faces together.", "The slab's two sides differ, so its energy and stress are their means, and any pair of numbers is in the order of the terminations.", "The slab is bare and stoichiometric. A learned potential (PET-OMat) chose its cut and starting positions, from which r²SCAN+rVV10 relaxed it, with its middle held. A reconstruction may have been missed.", "The remaining notes are on the crystal's structure and ground state.", "Without spin–orbit coupling, a narrow gap in r²SCAN+rVV10 of a compound of Sb, Te, Hg or Tl can be too wide as well as too narrow.", "With spin–orbit coupling a gap in r²SCAN+rVV10 is usually too narrow, so it needn't be nearer the real one than the gap without."], "caution": "Some of these results are doubtful; see the notes after them.", "values": {"mean_surface_energy_J_per_m2": 1.11, "ionisation_energy_eV": [5.35, 5.25], "electron_affinity_eV": [4.32, 4.22], "ionisation_energy_hse06_eV": [5.49, 5.4], "electron_affinity_hse06_eV": [4.16, 4.07], "empty_surface_states_below_conduction_bottom_eV": 0.12, "mean_tensile_surface_stress_averaged_over_directions_N_per_m": 0.1, "outer_atoms_move_out_from_slab_middle_A": [{"Al": -1.43}, {"Al": -1.83}]}, "structure": {"cell": {"a": 4.177, "c": 5.92}, "sites": [["Al", "2g", 0, 0.5, 0.2692], ["Sb", "1a", 0, 0, 0], ["As", "1c", 0.5, 0.5, 0.5]], "relaxed_in": "r²SCAN+rVV10", "starting_structure": "an ordered model of a disordered alloy, made by putting other elements into a structure from the Materials Project or the Crystallography Open Database and relaxing it with the learned potential PET-OMat", "slab": {"atoms": 32, "thickness_A": 23.7, "surface_cell": {"a": 5.91, "b": 5.91, "gamma": 90.0}}}, "ground_state": {"method": "r²SCAN+rVV10", "program": "dft", "energy_above_hull_meV_per_atom": 37, "magnetic_order": "none"}, "notes_on_the_results": {"notes": ["Relaxing moves Al atoms by up to 1.8 Å, so the values are of a face that has rearranged, and may no longer end as it was cut.", "The values leave out spin–orbit coupling, which takes the crystal's gap from 1.03 to 0.86 eV, and can move both band edges."]}, "run_times": {"this_property": ["The learned potential PET-OMat, first guess at the structure, which DFT may not use (4 atoms): 8 s on 4 vCPUs (Intel Xeon).", "The learned potential PET-OMat, screening and relaxations of candidate slabs, 3 runs (at most 128 atoms): from 27 s (1 face) to 2.4 min (12 faces) on 16 vCPUs (Intel Xeon), summing to 3.4 min.", "r²SCAN+rVV10 relaxation in a fixed cell, 6 runs (cell with vacuum): from 11 s (16 atoms, 12 k-points, 4 steps) to 29 s (40 atoms, 12 k-points, 4 steps) on 16 vCPUs, summing to 2.0 min.", "r²SCAN+rVV10 single point, 13 runs: from 8 s (8 atoms, 1,100 k-points) to 56 s (32 atoms, 100 k-points, cell with vacuum) on 16 vCPUs (AMD EPYC), summing to 3.9 min.", "r²SCAN+rVV10 single point, 9 runs: from 5 s (4 atoms, 120 k-points) to 29 s (28 atoms, 6 k-points, cell with vacuum) on 4 vCPUs (AMD EPYC), summing to 1.8 min.", "r²SCAN+rVV10 single point with band energies, 3 runs (cell with vacuum): from 32 s (32 atoms, 25 k-points, bands at 24 k-points) to 52 s (40 atoms, 20 k-points, bands at 22 k-points) on 16 vCPUs (AMD EPYC), summing to 1.9 min.", "r²SCAN+rVV10 single point with band energies, 2 runs (4 atoms, bands at 1 k-point): 5 s (64 k-points) and 6 s (245 k-points) on 4 vCPUs (AMD EPYC).", "HSE06 single point with band energies (4 atoms, 245 k-points, bands at 4 k-points): 14 s on 16 vCPUs (AMD EPYC).", "HSE06 single point, 3 runs (cell with vacuum): from 3.8 min (16 atoms, 12 k-points) to 9.3 min (28 atoms, 6 k-points) on 16 vCPUs (AMD EPYC), summing to 17 min.", "Together these used 7.8 vCPU-hours.", "These runs were for 4 cuts of its faces together."]}}